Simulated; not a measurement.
{"formula": "Ba2Ru2P2N", "space_group": "C2/m", "property": "optical response and colour of a metal", "method": {"name": "r²SCAN", "program": "dft", "known_error": "In our tests on 21 metals, its reflectance near 633 nm missed the measured one by 4 percentage points in the median, but by 19 to 28 in copper, TiN and AuAl₂, and in an earlier test by 38 in VN."}, "notes": ["The spectrum is that of independent particles, without local fields or spin–orbit coupling. The free electrons' damping isn't calculated, but taken as 0.1 eV. The transitions between bands are smeared by 0.1 eV, and their lifetimes, which would smooth peaks and dips, are left out.", "A reflectance is a flat surface's at normal incidence, and the colour is that of its mirror reflection in daylight. They and ε are means over polarisations. The film is free-standing and has that mean ε, and the sunlight is AM1.5G. The sphere is far smaller than the wavelength, and a value for a range is a mean over photon energy.", "The lowest plasmon is taken as the first energy at which ε₁ rises through zero with an ε₂ under 2, or under 5 if that zero is sharp. The strongest peak of energy loss can lie far higher. Over 8 eV ε₁ often grazes zero, so the plasmon can be many eV wide, and another zero could have counted. Its energy hasn't been tested against measurement."], "values": {"unscreened_plasma_energy_of_free_electrons_eV": 2.76, "least_unscreened_plasma_energy_over_polarisations_eV": 1.68, "polarisation_of_plasmon_and_onset": "in the direction in which the crystal conducts best", "lowest_plasmon_eV": 12.76, "interband_onset_eV": null, "reflectance_percent": {"450 nm": 41, "550 nm": 41, "633 nm": 44, "650 nm": 44}, "permittivity_at_633_nm": {"ε1": 0.91, "ε2": 12}, "interband_ε2": {"0.5 eV": 37, "0.75 eV": 27, "1 eV": 21, "1.25 eV": 19, "1.5 eV": 15, "2 eV": 11, "3 eV": 9.3, "5 eV": 6.4}, "colour_CIELAB": {"L*": 70, "a*": 3, "b*": 1, "C*": 3}, "sunlight_absorbed_by_an_opaque_piece_percent": 53, "daylight_through_a_10_nm_film_percent": 40, "width_of_hyperbolic_range_eV": 0.0, "absorption_of_a_small_sphere_in_water_um2_per_um3": {"400 to 700 nm": 17, "700 to 1350 nm": 6.9}, "mean_interband_ε2_from_800_to_2500_nm": 23}, "structure": {"cell": {"a": 11.544, "b": 3.962, "c": 7.48, "beta": 122.98}, "sites": [["Ba", "4i", 0.4368, 0, 0.677], ["Ru", "4i", 0.1833, 0, 0.0596], ["P", "4i", 0.2015, 0, 0.765], ["N", "2a", 0, 0, 0]], "relaxed_in": "r²SCAN", "starting_structure": "a calculated one from the Alexandria database"}, "ground_state": {"method": "r²SCAN", "program": "dft", "energy_above_hull_meV_per_atom": 88, "magnetic_order": "none"}, "notes_on_the_results": {"notes": ["The free electrons' plasma energy is 2.76 eV (3.2 nearly perpendicular to the bc plane, 3.1 along b and 1.7 at 7° from c). The plasmon is given for light polarised in the direction in which the crystal conducts best. That polarisation's ε₁ first rises through zero at 0.62 eV, but with an ε₂ of 41 that is too damped to count as a plasmon. The lowest zero that is sharp, or has little loss, is the plasmon at 12.76 eV.", "Up to 8 eV, the mean ε₂ of the transitions between bands has a local peak of 7.5 at 4.5 eV. For light polarised in the direction in which the crystal conducts best, the ε₂ of the transitions between bands is already over 1 at 0.3 eV, the lowest energy that is looked at, so no onset is given. A clear window, in which it stays under 1 just above the plasmon, is looked for only where the plasmon lies under 5 eV.", "At 633 nm, by axis, ε is −6.9 + 17i at 5° from a, 3.2 + 13i along b and 6.4 + 5.6i nearly perpendicular to the ab plane. Depending on the polarisation, the reflectance runs from 27 to 60%, a contrast of 33 points.", "The absorption of a small sphere of it in water has no strong, clear peak between 0.5 and 5 eV, but rises to 57 μm² per μm³ by 5 eV. The sphere's plasmon needs ε₁ near −3.5 and a small ε₂.", "From 0.43 eV to 4.03 eV, ε₁ is negative for one polarisation and positive for another, and that is the widest of several such stretches. But to count as hyperbolic it has to be larger in size than ε₂ in both, and no such range is 0.05 eV wide. Within that stretch it comes nearest at 3.36 eV, where ε is −5.0 + 7.7i at 15° from a and 5.4 + 7.7i at 18° from c."]}, "run_times": {"this_property": ["r²SCAN single point with independent-particle optics (7 atoms, 432 k-points, 216-point k-mesh for the optics, 97 bands, k·p interpolation between the k-points): 54 s on 4 vCPUs (AMD EPYC)."]}}